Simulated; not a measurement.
{"formula": "ErPt2Si2", "space_group": "P4/nmm", "property": "surface energy and work function", "of": {"face": "(1 1 2)", "termination": "PtSi, with Er2Pt2Si2 at 0.60 Å beneath it as cut"}, "method": {"name": "r²SCAN on a slab", "program": "our DFT code", "known_error": "In our r²SCAN tests, work functions were 0.2 eV too low on average and up to 0.7 (37 faces of 16 crystals), and five elements' mean surface energies within 21% of measurement; compounds' are untested."}, "notes": ["The surface stress is rough: in our test on one face of a metal, it went from 0.8 to 1.9 N/m with the mesh and the thickness.", "The cut breaks 11.9 Er–Pt (3.17 to 3.24 Å), 11.9 Er–Si (3.14 to 3.21 Å), 11.9 Pt–Si (2.41 to 2.46 Å) and 3.0 Pt–Pt (2.92 Å) bonds per nm², for the two new faces together.", "The slab is bare and stoichiometric. A learned potential (PET-OMat) chose its cut and starting positions, from which r²SCAN relaxed it. A reconstruction may have been missed, and no other thickness was tried.", "The values leave out spin–orbit coupling.", "The remaining notes are on the crystal's structure and ground state.", "Er is calculated as trivalent, with its 4f electrons held in the core, so their moment and levels are left out. Its PAW file is pslibrary's, regenerated with an added f projector that was set by agreement with VASP.", "The ground state's values with spin–orbit coupling are our DFT code's without it, plus the changes that VASP finds in r²SCAN, since our DFT code can't add it with our PAW files that hold 4f electrons in the core."], "structure": {"origin_choice": 2, "cell": {"a": 4.136, "c": 9.886}, "sites": [["Er", "2c", 0.25, 0.25, 0.2516], ["Pt", "2a", 0.75, 0.25, 0], ["Pt", "2c", 0.25, 0.25, 0.6258], ["Si", "2b", 0.75, 0.25, 0.5], ["Si", "2c", 0.25, 0.25, 0.865]], "relaxed_in": "r²SCAN", "starting_structure": "a calculated one from the Materials Project", "slab": {"atoms": 50, "thickness_A": 12.6, "surface_cell": {"a": 5.85, "b": 11.49, "gamma": 90.0}}}, "values": {"surface_energy_J_per_m2": 1.29, "work_function_eV": 4.32, "tensile_surface_stress_averaged_over_directions_N_per_m": 2.3, "outer_atoms_move_out_from_slab_middle_A": {"Si": -0.1, "Pt": -0.29}}, "ground_state": {"method": "r²SCAN", "program": "our DFT code", "energy_above_hull_meV_per_atom": 0, "magnetic_order_without_4f_moments": "none"}, "run_times": {"this_property": ["The learned potential PET-OMat, first guess at the structure, which DFT may not use (10 atoms): 14 s on 4 vCPUs (Intel Xeon).", "The learned potential PET-OMat, screening and relaxations of candidate slabs, 3 runs (at most 112 atoms): from 46 s (1 face) to 3.6 min (13 faces) on 16 vCPUs (AMD EPYC), summing to 5.2 min.", "Our DFT code, r²SCAN relaxation in a fixed cell, 4 runs (cell with vacuum): from 21 s (20 atoms, 81 k-points, 5 steps) to 97 s (50 atoms, 28 k-points, 8 steps) on 16 vCPUs (AMD EPYC), summing to 3.2 min.", "Our DFT code, r²SCAN single point, 7 runs: from 12 s (10 atoms, 1,372 k-points) to 70 s (50 atoms, 50 k-points, cell with vacuum) on 16 vCPUs (AMD EPYC), summing to 3.9 min.", "Together these used 3.3 vCPU-hours.", "These runs were for 4 cuts of its faces together."]}}